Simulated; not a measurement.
{"formula": "AgZnPO4", "space_group": "P2_1/c", "property": "vacancy", "of": {"defect": "P vacancy", "charge": 0}, "method": {"name": "r²SCAN supercell, relaxed in a fixed cell", "program": "dft", "known_error": "In 25 pure metals the vacancy's energy was 0.3 eV from the measured one on average and up to 1.1 eV off, and five vacancies other than O's in compounds with a gap were 0.2 to 1.1 eV too low; no alloy or metallic compound was checked, and of magnetic compounds only two oxides, whose O vacancies were 0.3 and 0.9 eV too high."}, "notes": ["It is in a supercell of 112 atoms that repeats every 12.5 Å.", "In the compound the chemical potential of P is at most its element's, and wherever it is lower, the vacancy costs less by as much.", "Only the neutral defect was calculated, though in a crystal with a gap a charged one may cost less.", "The remaining notes are on the crystal's structure and ground state.", "r²SCAN puts Cu's and Ag's filled d levels too high, so such a compound's gap is typically 0.8 to 1.5 eV too narrow, and can close."], "values": {"formation_energy_with_its_atom_put_in_its_element_eV": 12.43, "the_same_with_no_atom_moved_eV": 15.84, "element_as": "black P (space group Cmce; measured enthalpies usually start from red P or else from white P, which lies higher)", "change_of_net_moment_muB": 1.0}, "structure": {"cell": {"a": 5.119, "b": 10.447, "c": 8.871, "beta": 124.08}, "sites": [["Ag", "4e", 0.1705, 0.1058, 0.4843], ["Zn", "4e", 0.3429, 0.6579, 0.5262], ["P", "4e", 0.3853, 0.1059, 0.2066], ["O", "4e", 0.0709, 0.1221, 0.1905], ["O", "4e", 0.3509, 0.671, 0.1155], ["O", "4e", 0.351, 0.1645, 0.0377], ["O", "4e", 0.4771, 0.5371, 0.7237]], "relaxed_in": "r²SCAN", "starting_structure": "a measured one from the Crystallography Open Database"}, "ground_state": {"method": "r²SCAN", "program": "dft", "energy_above_hull_meV_per_atom": 0, "magnetic_order": "none"}, "notes_on_the_results": {"notes": ["Relaxing moves the nearest atoms: 4 O by between 0.57 Å inwards and 0.56 Å outwards. That counts only the distance from the site, and the whole move is up to 1.47 Å. The distances that shorten by 0.4 Å or more, to under 3.6 Å, are 2 Ag–O from 3.09 to 2.23 Å, 2 O–O from 2.52 to 1.42 Å, 1 Ag–Ag from 3.91 to 3.09 Å, 1 O–Zn from 3.49 to 2.02 Å, 1 Ag–Zn from 3.55 to 3.06 Å, 1 O–Zn from 3.27 to 2.61 Å and 7 more, which may include new bonds. One further Ag atom moves by 0.7 Å.", "The crystal's gap in r²SCAN is 2.26 eV, and the vacancy leaves 1.0 empty states in it, about 0.9 eV above the valence band. Its filled levels lie up to about 0.3 eV above the valence band.", "A learned potential (PET-OMat) gave DFT its first guess. It also pushed the atoms around this vacancy to look for other minima, and the lowest that it reached in that way led DFT to a higher form. Ten further starting structures for DFT had a new bond or two between the vacancy's anions, or one anion moved into the empty site. One of the first kind gave the lowest form. Also relaxed: the same site from a pushed guess, 0.07 eV higher (its largest move is O's 1.66 Å and its shortest new contact is O–O at 1.36 Å); the same site from its first guess, 0.24 eV higher (its largest move is O's 1.19 Å and its shortest new contact is O–O at 1.40 Å); the same site from a starting structure with an anion in the empty site, 0.38 eV higher (its largest move is O's 1.71 Å and its shortest new contact is O–O at 1.34 Å); the same site from a starting structure with bonded anions, 0.47 eV higher; the same site from a starting structure with an anion in the empty site, 0.52 eV higher; the same site from a starting structure with bonded anions, 0.55 eV higher; the same site from a starting structure with bonded anions, 0.65 eV higher; the same site from a starting structure with an anion in the empty site, 0.73 eV higher; the same site from a starting structure with bonded anions, 0.91 eV higher.", "The remaining notes are on the crystal's structure and ground state.", "An estimate puts this formula's other structure higher. It rests on a stored DFT result in the DFT code's r²SCAN+rVV10, shifted by a fit to the scale of the DFT code's r²SCAN. Only the shift depends on a structure that a learned potential relaxed."]}, "run_times": {"this_property": ["The learned potential PET-OMat, relaxations of a supercell with a vacancy (111 atoms, 1 defect position): 3.4 min on 16 vCPUs (Intel Xeon).", "r²SCAN relaxation in a fixed cell, 27 runs (4 k-points): from 40 s (112 atoms, 6 steps) to 2.9 min (111 atoms, spin-polarised, 13 steps) on 16 vCPUs, summing to 57 min.", "r²SCAN single point, 31 runs: from 14 s (28 atoms, 64 k-points) to 3.5 min (111 atoms, 16 k-points, spin-polarised) on 16 vCPUs, summing to 32 min.", "r²SCAN single point (28 atoms, 16 k-points): 20 s on 4 vCPUs (Intel Xeon).", "Together these used 25 vCPU-hours.", "Its runs, timed or not, include those on the perfect crystal, but not any shared ones behind its element's energy."]}}